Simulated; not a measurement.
{"formula": "Rb4U3SnS12", "space_group": "Im-3m", "property": "refractive index and optical absorption", "method": {"name": "r²SCAN with spin–orbit coupling, by independent particles, with the shift that would give HSE06's gap without the coupling, and without excitons, local fields or phonons", "program": "dft", "known_error": "In our tests it missed 15 measured gaps of compounds of Tl, Pb or Bi by 0.4 eV on average, mostly too low, and eight refractive indices were 4% too high."}, "notes": ["Each transition is smeared by 0.1 eV, which limits how well an onset is placed.", "The remaining notes are on the crystal's structure and ground state.", "The ground state's two gaps alone don't show whether spin–orbit coupling has inverted the bands.", "With spin–orbit coupling a gap in r²SCAN+rVV10 is usually too narrow, unless the bands are inverted, so it needn't be nearer the real one than the gap without."], "caution": "Some of these results are doubtful; see the notes after them.", "values": {"refractive_index_at_long_wavelengths": 3.7, "electronic_permittivity": 13.7, "refractive_index_at_589_nm": 2.7, "abbe_number": null, "onset_of_direct_absorption_at_1_per_μm_eV": 0.81, "onset_above_band_gap_eV": 0.08, "onset_of_direct_absorption_at_10_per_μm_eV": 0.96, "direct_absorption_at_589_nm_per_μm": 33, "efficiency_of_an_ideal_solar_cell_0.5_μm_thick_by_direct_absorption_percent": 22.5}, "structure": {"cell": {"a": 10.31}, "sites": [["Rb", "8c", 0.25, 0.25, 0.25], ["U", "6b", 0, 0.5, 0.5], ["Sn", "2a", 0, 0, 0], ["S", "12d", 0.25, 0, 0.5], ["S", "12e", 0.2615, 0, 0]], "relaxed_in": "r²SCAN+rVV10", "starting_structure": "a calculated one from the Alexandria database"}, "ground_state": {"method": "r²SCAN+rVV10", "program": "dft", "energy_above_hull_meV_per_atom": 84, "magnetic_order": "none"}, "notes_on_the_results": {"notes": ["Every transition is moved up by 0.54 eV, which without the coupling would make the least direct gap 1.05 eV, as in HSE06. The coupling narrows r²SCAN's least direct gap by 0.24 eV, to 0.28 eV, which the shift makes 0.81 eV. It narrows r²SCAN's band gap by 0.31 eV, and the same change turns the 1.05 eV in HSE06 into 0.74 eV. The calculated cell is nearly 4 copies of a smaller one, whose bands it folds together, so the least direct gap here may be an indirect gap of that smaller cell.", "Up to 8 eV, the mean ε₂, smoothed by 0.1 eV, has peaks of 18 at 1.3 eV, 5.8 at 4.7 eV and 5.3 at 5.9 eV.", "Light of 589 nm lies above the direct gap, so the index there is the real part of a complex one, which we haven't tested and which can change fast with the wavelength. The index doesn't rise from 656 nm to 486, where it is 2.92 and 2.13, so it has no Abbe number.", "Sunlight (AM1.5G) offers 58.5 mA/cm² above the band gap of 0.74 eV, of which a film 500 nm thick on a mirror, with no reflection at its front, absorbs 53.6 by direct transitions. With only the radiative loss of a perfect absorber with that gap, a film's efficiency would be 22.5%. That is as uncertain as the absorption near the edge.", "Without the coupling, by the same functional and shift, absorption would reach 1 per μm at 1.05 eV, which is at its band gap of 1.05 eV; at 589 nm the absorption would be 46 per μm and the index 2.21; a film's efficiency would be 31.9%.", "With an empty 5f shell, the real absorption can begin far under HSE06's gap. UO₃'s begins about 1 eV under it (Wei et al., Chem. Sci. 16, 6744, 2025), and uranyl salts absorb from 2.5 eV (Skrodzki et al., Sci. Rep. 8, 11629, 2018), though our HSE06 gives UO₂F₂ a gap of 5.0 eV. The shift exceeds the unshifted direct gap with the coupling, so the strength of the absorption near the edge is uncertain. r²SCAN misplaces the f levels of uranium, so the transitions from or to them are unreliable.", "The remaining notes are on the crystal's structure and ground state.", "In r²SCAN+rVV10, a gap as narrow as this crystal's is often half the real one, or less."]}, "run_times": {"this_property": ["r²SCAN single point, 2 runs (20 atoms): 15 s (3×3×3 k-mesh) and 24 s (5×5×5 k-mesh) on 4 vCPUs (Intel Xeon).", "r²SCAN single point with band energies (20 atoms, 4×4×4 k-mesh, bands at 20 k-points): 11 s on 16 vCPUs (Intel Xeon).", "r²SCAN single point with band energies (20 atoms, 4×4×4 k-mesh, bands at 14 k-points): 32 s on 4 vCPUs (Intel Xeon).", "HSE06 single point with band energies (20 atoms, 3×3×3 k-mesh, bands at 4 k-points): 4.0 min on 16 vCPUs (Intel Xeon).", "r²SCAN+SOC single point with band energies (20 atoms, 3×3×3 k-mesh, with a search for the band edges over many further k-points): 16 s on 16 vCPUs (Intel Xeon).", "r²SCAN+SOC ground state and band symmetries (20 atoms, 4×4×4 k-mesh): 71 s on 16 vCPUs (AMD EPYC).", "r²SCAN+SOC single point with independent-particle optics (20 atoms, 4×4×4 k-mesh, 16×16×16 k-mesh for the optics, 268 empty bands): 72 min on 32 vCPUs (Intel Xeon).", "r²SCAN single point with independent-particle optics (20 atoms, 4×4×4 k-mesh, 16×16×16 k-mesh for the optics, 216 bands): 88 s on 16 vCPUs (Intel Xeon).", "r²SCAN single point with independent-particle optics (20 atoms, 4×4×4 k-mesh, 216 bands, k·p interpolation between the k-points): 2.2 min on 4 vCPUs (Intel Xeon).", "Together these used 41 vCPU-hours."]}}